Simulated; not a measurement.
{"formula": "La3Ru2Pd2Ge4", "space_group": "Immm", "property": "orbital make-up of the electronic states", "method": {"name": "r²SCAN, with Löwdin's projections of the states", "program": "our DFT code", "known_error": "In our tests on 61 crystals, our DFT code and VASP agreed within 0.05 eV on a centre and 1 point on a share nine times in ten, but another choice of orbitals often changes a share by 10 to 60% of itself, and typically moves a centre by 0.1 eV, or by 0.3 for an early metal's d and 0.7 for a metal's p."}, "notes": ["Our DFT code projects the states on free atoms' orbitals, made orthogonal by Löwdin's method, and our own script averages over energy, so counts and shares are approximate.", "A shell's centre is the mean energy of the middle 80% of its filled states, over all its element's atoms, and its marks are the means around their 10% and 90% points. Its count includes its share of the bonds, so a formally empty shell has one too.", "Energies are from the Fermi level, and states are counted down to −12 eV, or −17 for La 5d, Ge 4s and Ge 4p. A shell may have gaps between its marks, so its centre is a mean and needn't be a level. Weight in a distant band can pull a mark far out, and the centre too.", "Densities of states are of both spins, and are converged to about 5%, except beside narrow peaks and in dips. Those at the Fermi level are averaged over about 0.1 eV, so beside a steep edge they take in its tail.", "The rest of the states lies in shells that aren't named, such as most elements' outer s, or in no orbital, as between the atoms. Most metals' empty p shells aren't projected on, so their neighbours' counts and shares take in part of that weight.", "The d shell of La is wide enough to take in part of the neighbours' states, so its weight in the filled states and at the Fermi level can be too high.", "The f shell of La is empty in the free atom, so its count is mixed in from other states, and its weight in the filled states and at the Fermi level depends much on the projection."], "structure": {"cell": {"a": 4.284, "b": 4.37, "c": 24.738}, "sites": [["La", "2a", 0, 0, 0], ["La", "4j", 0.5, 0, 0.3476], ["Ru", "4i", 0, 0, 0.2499], ["Pd", "4j", 0.5, 0, 0.0997], ["Ge", "4i", 0, 0, 0.4497], ["Ge", "4j", 0.5, 0, 0.2025]], "relaxed_in": "r²SCAN", "starting_structure": "a calculated one from the Open Quantum Materials Database"}, "values": {"filled_shells": {"La 5d": {"electrons_per_atom": 1.9, "centre_eV": -2.49, "lower_mark_eV": -7.1, "upper_mark_eV": -0.4}, "La 4f": {"electrons_per_atom": 0.2, "centre_eV": -1.74, "lower_mark_eV": -4.5, "upper_mark_eV": -0.3}, "Ru 4d": {"electrons_per_atom": 7.5, "centre_eV": -2.2, "lower_mark_eV": -4.5, "upper_mark_eV": -0.7}, "Pd 4d": {"electrons_per_atom": 9.3, "centre_eV": -3.32, "lower_mark_eV": -4.3, "upper_mark_eV": -2.0}, "Ge 4s": {"electrons_per_atom": 1.3, "centre_eV": -8.89, "lower_mark_eV": -9.9, "upper_mark_eV": -4.7}, "Ge 4p": {"electrons_per_atom": 2.8, "centre_eV": -2.86, "lower_mark_eV": -4.9, "upper_mark_eV": -0.6}}, "states_at_the_fermi_level_per_eV_per_atom": 0.55, "mean_states_per_eV_per_atom_in_ranges_from_the_fermi_level": {"−1.5 to 0 eV": 0.76, "−0.3 to 0 eV": 0.44, "0 to 0.3 eV": 0.57, "0 to 1.5 eV": 0.52}, "shares_at_the_fermi_level_percent": {"La 5d": 35, "Ge 4p": 28, "Ru 4d": 17, "Pd 4d": 6, "La 4f": 4, "Ge 4s": 2, "the rest": 9}, "states_at_the_fermi_level_per_eV_per_atom_of_its_element": {"La 5d": 0.69, "La 4f": 0.084, "Ru 4d": 0.51, "Pd 4d": 0.17, "Ge 4s": 0.025, "Ge 4p": 0.43}}, "ground_state": {"method": "r²SCAN", "program": "our DFT code", "energy_above_hull_meV_per_atom": 0, "magnetic_order": "none"}, "notes_on_the_results": {"notes": ["Within 1.5 eV of the Fermi level the density of states, per eV and atom and averaged over about 0.1 eV, is highest (1.08) at −0.80 eV. Within 1.5 eV of the Fermi level it is lowest (0.42) at −0.20 eV."]}, "run_times": {"this_property": ["Our DFT code, r²SCAN single point with density of states (11 atoms, 9×9×9 k-mesh, 16×16×16 k-mesh for the density of states): 70 s on 16 vCPUs (AMD EPYC)."]}}